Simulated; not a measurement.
{"formula": "MgNbN2", "space_group": "I4_1/amd", "property": "relaxed structure and formation energy", "method": {"name": "r²SCAN", "program": "dft", "known_error": "On compounds other than oxides and halides in our tests, it missed measured formation enthalpies by 0.06 eV per atom and volumes by 1.6% on average. Its competing phases and elements may have used any of our builds. Put on one zero, their energies agreed within 0.13 meV per atom in nine of ten, but about one magnetic run in fifty ended in another state."}, "notes": ["A learned potential took the relaxation's first steps, and DFT finished it. No distortion of lower symmetry was looked for, except any that an order of spins or orbitals brings, so the crystal may be unstable against one.", "The hull is built from a list of measured and predicted phases of these elements, in the same method. Most of those were relaxed by a learned potential and then loosely by DFT, which in a few left the potential's cell as it was.", "In our tests the cohesive energies of 22 transition metals missed by 0.4 eV per atom on average, and a compound carries its elements' errors in proportion.", "The states at the Fermi level are averaged over about 0.1 eV.", "The formation energy is relative to hcp Mg, bcc Nb and N₂ molecules.", "Our list of phases has no other structure of this formula, so none was compared."], "structure": {"origin_choice": 2, "cell": {"a": 4.299, "c": 8.868}, "sites": [["Mg", "4a", 0, 0.75, 0.125], ["Nb", "4b", 0, 0.25, 0.375], ["N", "8e", 0, 0.25, 0.1232]], "relaxed_in": "r²SCAN", "before_relaxation": {"source": "a calculated one from the Open Quantum Materials Database", "space_group": "I4_1/amd", "origin_choice": 2, "cell": {"a": 4.319, "c": 8.874}, "sites": [["Mg", "4a", 0, 0.75, 0.125], ["Nb", "4b", 0, 0.25, 0.375], ["N", "8e", 0, 0.25, 0.1229]]}}, "values": {"formation_energy_eV_per_atom": -1.248, "energy_above_hull_meV_per_atom": 63, "cohesive_energy_eV_per_atom": 5.68, "band_gap_eV": 0.0, "states_at_fermi_level_per_eV_per_atom": 0.22, "unenhanced_sommerfeld_coefficient_mJ_per_K2_per_mol_of_atoms": 0.52, "density_g_per_cm3": 5.89, "volume_Å3_per_atom": 10.24, "magnetic_order": "none", "dimensions_of_bonding": 3, "is_polar": false, "nearest_neighbours_Å": {"Mg–N": 2.15, "Nb–N": 2.15}, "neighbours": {"Mg": "6 N (4 at 2.15 and 2 at 2.20 Å) [MgN₆ octahedron]", "Nb": "6 N (4 at 2.15 and 2 at 2.23 Å), 8 Mg (4 at 3.04 and 4 at 3.09 Å) and 4 Nb at 3.09 Å [NbN₆ octahedron]", "N": "3 Mg (2 at 2.15 and 1 at 2.20 Å) and 3 Nb (2 at 2.15 and 1 at 2.23 Å)"}, "shortest_distances_of_other_pairs_Å": {"Mg–Mg": 3.09}, "lowest_mixture_of_other_formulas": [{"formula": "MgNb2N3", "space_group": "P6_3/mcm", "share_of_atoms": 0.5, "formation_energy_eV_per_atom": -1.381, "structure_is_from": "our own calculations"}, {"formula": "Mg2NbN3", "space_group": "C2/c", "share_of_atoms": 0.5, "formation_energy_eV_per_atom": -1.241, "structure_is_from": "the Materials Project"}], "energy_above_that_mixture_meV_per_atom": 63}, "notes_on_the_results": {"notes": ["Through its 6 N, Mg shares edges with 4 Mg and 8 Nb, and corners with 4 Mg (Mg–N–Mg 179°) and 2 Nb. Through its 6 N, Nb shares edges with 8 Mg and 4 Nb, and corners with 2 Mg and 4 Nb (Nb–N–Nb 179°).", "No lower state came from starting with parallel spins."]}, "run_times": {"relaxation_and_ground_state": ["The learned potential PET-MAD, first guess at the structure, which DFT may not use (8 atoms): 14 s on 4 vCPUs (AMD EPYC).", "r²SCAN single point, 5 runs (8 atoms): from 6 s (400 k-points, light settings) to 12 s (400 k-points, spin-polarised, light settings) on 4 vCPUs (AMD EPYC), summing to 47 s.", "r²SCAN relaxation (8 atoms, 432 k-points, 5 steps): 14 s on 4 vCPUs (AMD EPYC).", "r²SCAN single point with band energies (8 atoms, 600 k-points, bands at 307 k-points): 7 s on 16 vCPUs (AMD EPYC).", "Together these used 6.9 vCPU-minutes."]}}